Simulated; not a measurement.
{"formula": "Ca3HfPt4", "space_group": "P4/mmm", "property": "Bader charges", "method": {"name": "r²SCAN, with Bader's analysis of the density", "program": "our DFT code", "known_error": "In our tests on over 100 crystals, our DFT code's and VASP's mean charges of an element differed by 0.01 e in the median, and by about 0.3 e at most, in perchlorates, where our DFT code's match a calculation with all the electrons."}, "notes": ["Sites are numbered by element in the order of the structure's list, and are given only where an element's atoms differ by 0.05 e or more.", "A Bader charge is not an oxidation state: in a salt it's usually smaller, and in an alloy it also counts how the atoms share the space.", "Our own script averages the atoms' charges, and gives any maximum of the density on a bond between two like atoms of a non-metal or metalloid to those atoms.", "Electrons between the atoms, as in an electride, count as an atom's unless the density has a maximum there.", "The values leave out spin–orbit coupling."], "structure": {"cell": {"a": 3.374, "c": 14.306}, "sites": [["Ca", "1a", 0, 0, 0], ["Ca", "2g", 0, 0, 0.2495], ["Hf", "1b", 0, 0, 0.5], ["Pt", "2h", 0.5, 0.5, 0.1261], ["Pt", "2h", 0.5, 0.5, 0.3982]], "relaxed_in": "r²SCAN", "starting_structure": "a calculated one from the Alexandria database"}, "values": {"mean_charges_e": {"Ca": 1.37, "Hf": 1.89, "Pt": -1.5}, "charges_of_unlike_sites_e": {"Pt1": -1.43, "Pt2": -1.56}, "mean_basin_volumes_Å3": {"Ca": 12.7, "Hf": 12.6, "Pt": 28.0}}, "ground_state": {"method": "r²SCAN", "program": "our DFT code", "energy_above_hull_meV_per_atom": 30, "magnetic_order": "none"}, "run_times": {"this_property": ["Our DFT code, r²SCAN single point with Bader charges (8 atoms, 576 k-points): 25 s on 4 vCPUs (AMD EPYC)."]}}